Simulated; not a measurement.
{"formula": "LiAgHgI4", "space_group": "I-4", "property": "refractive index and optical absorption", "method": {"name": "r²SCAN with spin–orbit coupling, by independent particles, with the shift that would give HSE06's gap without the coupling, and without excitons, local fields or phonons", "program": "dft", "known_error": "In our tests it missed 15 measured gaps of compounds of Tl, Pb or Bi by 0.4 eV on average, mostly too low, and eight refractive indices were 4% too high."}, "notes": ["Each transition is smeared by 0.1 eV, which limits how well an onset is placed.", "The onsets share the error of HSE06's gap. In our tests on 80 compounds of Cu or Ag, HSE06 missed the measured gap by 0.35 eV on average, and was usually too narrow.", "The remaining notes are on the crystal's structure and ground state.", "r²SCAN+rVV10 puts Cu's and Ag's filled d levels too high, so such a compound's gap is typically 1 to 2 eV too narrow, and can close.", "With spin–orbit coupling a gap in r²SCAN+rVV10 is usually too narrow, so it needn't be nearer the real one than the gap without."], "values": {"refractive_index_at_long_wavelengths": 2.16, "electronic_permittivity": 4.67, "refractive_index_at_589_nm": 2.34, "refractive_index_at_589_nm_by_polarisation": {"across c": 2.33, "along c": 2.35}, "birefringence_at_long_wavelengths": 0.01, "birefringence_at_589_nm": 0.02, "abbe_number": null, "onset_of_direct_absorption_at_1_per_μm_eV": 2.41, "onset_above_band_gap_eV": 0.02, "onset_of_direct_absorption_at_10_per_μm_eV": 3.06, "direct_absorption_at_589_nm_per_μm": 0, "efficiency_of_an_ideal_solar_cell_0.5_μm_thick_by_direct_absorption_percent": 13.8}, "structure": {"cell": {"a": 6.282, "c": 12.723}, "sites": [["Li", "2a", 0, 0, 0], ["Ag", "2c", 0, 0.5, 0.25], ["Hg", "2b", 0, 0, 0.5], ["I", "8g", 0.2256, 0.263, 0.8685]], "relaxed_in": "r²SCAN+rVV10", "starting_structure": "a calculated one, made by putting other elements into a structure from the Materials Project or the Crystallography Open Database and relaxing it with the learned potential PET-OMat"}, "ground_state": {"method": "r²SCAN+rVV10", "program": "dft", "energy_above_hull_meV_per_atom": 9, "magnetic_order": "none"}, "notes_on_the_results": {"notes": ["Every transition is moved up by 0.63 eV, which without the coupling would make the least direct gap 2.64 eV, as in HSE06. The coupling narrows r²SCAN's least direct gap by 0.25 eV, to 1.76 eV, which the shift makes 2.39 eV. It narrows r²SCAN's band gap by 0.25 eV, and the same change turns the 2.64 eV in HSE06 into 2.39 eV.", "The polarisations' onsets lie close together: their spread, from where one reaches 1 per μm to where all do, is 0.01 eV.", "Up to 9 eV, the mean ε₂, smoothed by 0.1 eV, has peaks of 3.4 at 4.2 eV and 6.4 at 8.5 eV.", "The mean index rises by 0.2092 from 656 to 486 nm, for an Abbe number of 6.4, which doesn't count, since the crystal absorbs at or near those wavelengths.", "Sunlight (AM1.5G) offers 7.7 mA/cm² above the band gap of 2.39 eV, of which a film 500 nm thick on a mirror, with no reflection at its front, absorbs 7.2. With only the radiative loss of a perfect absorber with that gap, a film's efficiency would be 13.8%.", "Without the coupling, by the same functional and shift, absorption would reach 1 per μm at 2.65 eV, which is 0.01 eV above its band gap of 2.64 eV; the index at 589 nm would be 2.30; a film's efficiency would be 9.4%."]}, "run_times": {"this_property": ["r²SCAN single point, 2 runs (7 atoms): 4 s (36 k-points) and 18 s (144 k-points) on 4 vCPUs.", "r²SCAN single point with band energies, 2 runs (7 atoms, 36 k-points): 6 s (bands at 13 k-points) and 10 s (bands at 49 k-points) on 4 vCPUs (AMD EPYC).", "HSE06 single point with band energies (7 atoms, 4×4×4 k-mesh, bands at 2 k-points): 24 s on 16 vCPUs (AMD EPYC).", "r²SCAN+SOC single point with band energies (7 atoms, 36 k-points, with a search for the band edges over many further k-points): 13 s on 16 vCPUs (Intel Xeon).", "r²SCAN+SOC single point with independent-particle optics (7 atoms, 5×5×5 k-mesh, 15×15×15 k-mesh for the optics, 198 bands): 9.6 min on 16 vCPUs (Intel Xeon).", "r²SCAN single point with independent-particle optics (7 atoms, 5×5×5 k-mesh, 15×15×15 k-mesh for the optics, 99 bands): 3.7 min on 16 vCPUs (Intel Xeon).", "r²SCAN single point with independent-particle optics (7 atoms, 75 k-points, 99 bands, k·p interpolation between the k-points): 23 s on 4 vCPUs (AMD EPYC).", "Together these used 3.8 vCPU-hours."]}}